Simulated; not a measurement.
{"formula": "C18H14O", "space_group": "P-1", "property": "spin–orbit splittings at the band edges", "method": {"name": "r²SCAN with spin–orbit coupling", "program": "dft", "known_error": "In our tests on 11 semiconductors with no atom heavier than tellurium, r²SCAN's split-off energies were typically 5% under the measured ones (in Carrier and Wei, arXiv:cond-mat/0403409), while its gaps are usually too narrow, and its spin splittings have had only one test against measurement (Sakano et al., arXiv:1205.3005)."}, "notes": ["The bands, and so the gap, were made self-consistent with spin–orbit coupling, with no atom moved.", "The crystal has an inversion, which with time reversal keeps every level twofold, so no band's spins are split.", "Coordinates of k are in the reciprocal axes of the conventional cell."], "caution": "The crystal's structure or ground state is in some doubt; see the notes after the results.", "values": {"r²SCAN_gap_without_the_coupling_eV": 1.99, "r²SCAN_gap_with_the_coupling_eV": 1.99, "valence_top_at": "zone-boundary point k = (0.5, 0, 0.5)", "conduction_bottom_at": "near k = (0.5, 0.38, 0.17)", "valence_spin_splitting_meV": 0, "valence_spin_splitting_coefficient_α_eV_Å": 0, "conduction_spin_splitting_meV": 0, "conduction_spin_splitting_coefficient_α_eV_Å": 0}, "structure": {"cell": {"a": 8.592, "b": 9.142, "c": 9, "alpha": 66.95, "beta": 72.8, "gamma": 75.32}, "sites": [["C", "2i", 0.0045, 0.3052, 0.3859], ["C", "2i", 0.1502, 0.6592, 0.4952], ["C", "2i", 0.2026, 0.798, 0.348], ["C", "2i", 0.2078, 0.6878, 0.0819], ["C", "2i", 0.2065, 0.6453, 0.9527], ["C", "2i", 0.2098, 0.086, 0.7778], ["C", "2i", 0.2146, 0.1268, 0.9071], ["C", "2i", 0.2431, 0.5138, 0.517], ["C", "2i", 0.3513, 0.7328, 0.0896], ["C", "2i", 0.3482, 0.6457, 0.8226], ["C", "2i", 0.357, 0.7771, 0.2202], ["C", "2i", 0.348, 0.0941, 0.6431], ["C", "2i", 0.3574, 0.1764, 0.9099], ["C", "2i", 0.3647, 0.2174, 0.0413], ["C", "2i", 0.4876, 0.6902, 0.8245], ["C", "2i", 0.4945, 0.7353, 0.9563], ["C", "2i", 0.4883, 0.1398, 0.6417], ["C", "2i", 0.5009, 0.8194, 0.225], ["H", "2i", 0.0038, 0.7915, 0.6528], ["H", "2i", 0.0305, 0.4122, 0.278], ["H", "2i", 0.1092, 0.2609, 0.446], ["H", "2i", 0.0982, 0.688, 0.1801], ["H", "2i", 0.096, 0.6111, 0.949], ["H", "2i", 0.1012, 0.047, 0.7769], ["H", "2i", 0.1104, 0.1196, 1.012], ["H", "2i", 0.21, 0.4101, 0.625], ["H", "2i", 0.2589, 0.2099, 0.1446], ["H", "2i", 0.3554, 0.4957, 0.427], ["H", "2i", 0.3451, 0.6092, 0.7226], ["H", "2i", 0.3419, 0.0636, 0.5403], ["H", "2i", 0.4071, 0.854, 0.4626], ["H", "2i", 0.4031, 0.3089, 0.2746], ["O", "2i", 0.1221, 0.9326, 0.3296]], "relaxed_in": "r²SCAN+rVV10", "starting_structure": "a measured one from the Crystallography Open Database"}, "ground_state": {"method": "r²SCAN+rVV10", "program": "dft", "energy_above_hull_meV_per_atom": 183, "magnetic_order": "none"}, "notes_on_the_results": {"notes": ["Without the coupling, neither edge is a threefold level that lies clear of the other bands, so no split-off energy is given.", "The remaining notes are on the crystal's structure and ground state.", "In our tests on crystals of molecules, so narrow a gap in r²SCAN+rVV10 was typically 25 to 40% narrower than HSE06's, which may itself be too narrow."]}, "run_times": {"this_property": ["r²SCAN single point, 2 runs (66 atoms): 6 s (3×3×3 k-mesh) and 11 s (64 k-points) on 16 vCPUs (AMD EPYC).", "r²SCAN single point with band energies, 3 runs (66 atoms, 3×3×3 k-mesh): from 12 s (bands at 45 k-points) to 19 s (bands at 96 k-points) on 16 vCPUs (AMD EPYC), summing to 46 s.", "r²SCAN+SOC single point with band energies (66 atoms, 3×3×3 k-mesh, with a search for the band edges over many further k-points): 16 s on 16 vCPUs (AMD EPYC).", "Together these used 21 vCPU-minutes."]}}